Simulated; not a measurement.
{"formula": "Pb0.371Ge0.629Te", "space_group": "Fm-3m", "property": "random alloy", "of": {"alloy": "Pb1-xGexTe", "x": 0.629}, "method": {"name": "r²SCAN+rVV10 on a special quasirandom cell of 70 atoms, at 0 K and without the entropy of mixing; the gap is HSE06's without spin–orbit coupling, self-consistent on one k-point, plus what a dense mesh adds in the end members, and with degenerate band edges averaged", "program": "The DFT code, and icet 4.0 for the arrangement", "known_error": "We have no test on such alloys, and in our tests on seven alloys with a gap and no moments, whose interaction parameters were between 0 and 0.25 eV, those lay 0.03 eV from measured or fitted values on average, usually above."}, "notes": ["The distances are means over each shared site's 6 nearest atoms in the structure that is given, and leave out any bond that the cell has formed since.", "The formation energy is relative to fcc Pb, diamond Ge and trigonal Te.", "Our list of phases has no other structure of this formula, so none was compared."], "caution": "Some of these results are doubtful; see the notes after them.", "values": {"band_gap_eV": null, "end_members_gaps_in_this_structure_eV": {"PbTe": 1.15, "GeTe": 0.42}, "mixing_energy_meV_per_atom": 15.7, "interaction_parameter_eV_per_shared_site": 0.135, "formation_energy_eV_per_atom": -0.178, "density_g_per_cm3": 6.87, "volume_Å3_per_atom": 30.22, "volume_above_vegards_law_percent": 4.2, "mean_lengths_of_the_given_structures_bonds_Å": {"Pb–Te": 3.22, "Ge–Te": 3.08}}, "structure": {"cell": {"a": 6.232}, "sites": [[{"Pb": 0.371, "Ge": 0.629}, "4a", 0, 0, 0], ["Te", "4b", 0.5, 0.5, 0.5]], "relaxed_in": "r²SCAN+rVV10", "starting_structure": "one between the relaxed PbTe and GeTe, both begun in the structure of PbTe, which is a measured one from the Crystallography Open Database"}, "ground_state": {"method": "r²SCAN+rVV10", "program": "dft", "energy_above_hull_meV_per_atom": 47}, "notes_on_the_results": {"notes": ["The cell didn't keep the structure that is given, since the atoms of one kind of site moved 0.16 Å together, so its values are those of a distorted form.", "Its gap in HSE06 has no value. Taken as they stand, this cell's levels give 1.17 eV, but that is 0.5 eV above the line between the end members' gaps, which may come from a distortion that they weren't free to make, or from so small a cell's lack of the clusters that would narrow it.", "By a learned potential, GeTe would distort in this structure and gain 23 meV per atom. Its energy and volume leave that out, while the alloy's cell was free to distort, so the mixing energy may be too low, and the departure from Vegard's law may be the distortion's.", "Among measured and predicted phases the hull is of GeTe (R-3m) and PbTe (Fm-3m), and lies 31 meV per atom below the end members in this structure, from which the mixing energy is taken.", "The structure is the supercell's average, in PbTe's symmetry, and the atoms lie up to 0.39 Å from its sites. A learned potential took the relaxation's first steps, and DFT finished it."]}, "run_times": {"this_property": ["r²SCAN+rVV10 single point, 7 runs (2 atoms): from 1 s (9×9×9 k-mesh) to 11 s (6×6×6 k-mesh, spin-polarised) on 4 vCPUs, summing to 41 s.", "r²SCAN+rVV10 relaxation, 2 runs (2 atoms): 10 s (5×5×5 k-mesh, 5 steps) and 10 s (7×7×7 k-mesh, 4 steps) on 4 vCPUs (Intel Xeon).", "r²SCAN+rVV10 relaxation (70 atoms, 2×2×2 k-mesh, 9 steps): 16 min on 16 vCPUs (AMD EPYC).", "r²SCAN+rVV10 single point with band energies, 10 runs (2 atoms): from 1 s (432 k-points, bands at 4 k-points) to 8 s (5×5×5 k-mesh, bands at 13 k-points) on 4 vCPUs, summing to 31 s.", "r²SCAN+rVV10 single point with band energies (70 atoms, 1 k-point, bands at 16 k-points): 5.2 min on 16 vCPUs (AMD EPYC).", "r²SCAN+rVV10+SOC single point with band energies, 4 runs (2 atoms): from 8 s (35 k-points, bands at 5 k-points) to 38 s (5×5×5 k-mesh, with a search for the band edges) on 4 vCPUs (Intel Xeon), summing to 72 s.", "r²SCAN+rVV10+SOC single point with band energies (70 atoms, 1 k-point, bands at 1 k-point): 28 min on 16 vCPUs (AMD EPYC).", "The learned potential PET-MAD, first guess at the structure, which DFT may not use (2 atoms): 9 s on 4 vCPUs (Intel Xeon).", "The learned potential PET-MAD, relaxations of the shaken end members, with the choice of their supercell (70 atoms): 26 s on 4 vCPUs (AMD EPYC).", "HSE06 single point with band energies, 4 runs (2 atoms, bands at 5 k-points): from 9 s (35 k-points) to 15 s (7×7×7 k-mesh) on 16 vCPUs, summing to 50 s.", "icet and the learned potential PET-MAD, search for a special quasirandom structure, and its relaxation to start DFT from (70 atoms): 90 s on 4 vCPUs (AMD EPYC).", "HSE06 single point with unfolded bands (70 atoms, 1 k-point, bands at 2 k-points): 17 min on 32 vCPUs (Intel Xeon).", "Together these used 23 vCPU-hours.", "Of these, the runs added for a random alloy's supercell used 23 vCPU-hours.", "Its runs, timed or not, include those on its pure end members."]}}